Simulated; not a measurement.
{"formula": "C18H26", "space_group": "P-1", "property": "Bader charges", "method": {"name": "r²SCAN+rVV10, with Bader's analysis of the density", "program": "our DFT code", "known_error": "In our tests on over 100 crystals, our DFT code's and VASP's mean charges of an element differed by 0.01 e in the median, and by about 0.3 e at most, in perchlorates, where our DFT code's match a calculation with all the electrons."}, "notes": ["Sites are numbered by element in the order of the structure's list, and are given only where an element's atoms differ by 0.05 e or more.", "A Bader charge is not an oxidation state: in a salt it's usually smaller, and in an alloy it also counts how the atoms share the space.", "Our own script averages the atoms' charges, and gives any maximum of the density on a bond between two like atoms of a non-metal or metalloid to those atoms.", "The remaining notes are on the crystal's structure and ground state.", "In a crystal of molecules, the gap in r²SCAN+rVV10 was typically 35 to 45% narrower than by G₀W₀ in our tests."], "values": {"mean_charges_e": {"C": -0.03, "H": 0.02}, "charges_of_unlike_sites_e": {"C1": -0.01, "C2": 0.05, "C3": -0.05, "C4": -0.05, "C5": -0.05, "C6": -0.08, "C7": -0.03, "C8": -0.03, "C9": -0.01}, "mean_basin_volumes_Å3": {"C": 9.4, "H": 6.5}}, "structure": {"cell": {"a": 6.779, "b": 7.412, "c": 8.256, "alpha": 64.69, "beta": 68.41, "gamma": 69.19}, "sites": [["C", "2i", -0.0105, 0.2653, 0.0058], ["C", "2i", -0.0009, 0.1107, 0.9234], ["C", "2i", 0.1075, 0.7729, 0.3523], ["C", "2i", 0.1323, 0.1776, 0.6025], ["C", "2i", 0.1891, 0.8075, 0.1681], ["C", "2i", 0.1948, 0.1094, 0.7596], ["C", "2i", 0.229, 0.6892, 0.4971], ["C", "2i", 0.2721, 0.2128, 0.4092], ["C", "2i", 0.4229, 0.7474, 0.0715], ["H", "2i", -0.0053, 0.4156, 0.898], ["H", "2i", 0.1267, 0.216, 0.066], ["H", "2i", 0.1608, 0.7183, 0.8852], ["H", "2i", 0.1684, 0.7866, 0.5826], ["H", "2i", 0.2069, 0.5355, 0.5911], ["H", "2i", 0.2278, 0.374, 0.3229], ["H", "2i", 0.2503, 0.1215, 0.3447], ["H", "2i", 0.3612, 0.0654, 0.7689], ["H", "2i", 0.4035, 0.6795, 0.4375], ["H", "2i", 0.4447, 0.1743, 0.4043], ["H", "2i", 0.4413, 0.6709, 0.9773], ["H", "2i", 0.4994, 0.8769, -0.014], ["H", "2i", 0.5198, 0.6418, 0.1704]], "relaxed_in": "r²SCAN+rVV10", "starting_structure": "a measured one from the Crystallography Open Database"}, "ground_state": {"method": "r²SCAN+rVV10", "program": "our DFT code", "energy_above_hull_meV_per_atom": 113, "magnetic_order": "none"}, "notes_on_the_results": {"notes": ["The remaining notes are on the crystal's structure and ground state.", "Its volume ends 7% smaller than in the measured structure from which it began. The calculation leaves out thermal and zero-point expansion."]}, "run_times": {"this_property": ["Our DFT code, r²SCAN+rVV10 single point with Bader charges (44 atoms, 144 k-points): 19 s on 16 vCPUs (AMD EPYC)."]}}